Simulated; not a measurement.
{"formula": "Sc4CSe2S", "space_group": "P2/m", "property": "band gap", "method": {"name": "HSE06, without phonons or spin–orbit coupling", "program": "dft", "known_error": "In our tests HSE06 closed several narrow gaps, of up to 0.3 eV, and an optical one of 0.75 eV. A zero can also be false where the real crystal has a lower symmetry."}, "notes": ["The calculation keeps the crystal's symmetry, so it could miss a gap that needs orbitals or charges to order, or atoms to pair."], "structure": {"cell": {"a": 6.362, "b": 3.62, "c": 6.499, "beta": 108.69}, "sites": [["Sc", "2m", 0.2316, 0, 0.7888], ["Sc", "2n", 0.2109, 0.5, 0.2045], ["C", "1a", 0, 0, 0], ["Se", "1f", 0, 0.5, 0.5], ["Se", "1g", 0.5, 0, 0.5], ["S", "1e", 0.5, 0.5, 0]], "relaxed_in": "r²SCAN", "starting_structure": "a calculated one from the Alexandria database"}, "values": {"band_gap_eV": 0.0}, "ground_state": {"method": "r²SCAN", "program": "dft", "energy_above_hull_meV_per_atom": 8, "band_gap_eV": 0.0, "magnetic_order": "none"}, "run_times": {"this_property": ["HSE06 single point with band energies (8 atoms, 120 k-points, bands at 7 k-points): 24 s on 16 vCPUs (AMD EPYC)."]}}